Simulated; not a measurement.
{"formula": "Ta2Nb4Au3C3", "space_group": "C2/c", "property": "electric field gradients and quadrupole couplings", "method": {"name": "r²SCAN", "program": "dft", "known_error": "These runs use's own PAW data, which differ from the ground state's."}, "notes": ["The gradients are for atoms at rest. Vzz is the tensor's principal value of largest size. A coupling is the size of eQVzz/h, for the isotope's tabulated quadrupole moment Q (Stone, IAEA, INDC(NDS)-0833, 2021). A site's number counts its element's sites in the structure's order.", "Spin–orbit coupling is left out, which can move the gradients at and beside Ta and Au. In our tests it moved some heavy elements' by next to nothing, and Bi's in Bi₂Se₃ by over half."], "caution": "Some of these results are doubtful; see the notes after them.", "values": {"sites": {"Ta": {"Vzz_1e21_V_per_m2": 6.5, "asymmetry": 0.08, "isotope": "181Ta", "quadrupole_coupling_size_MHz": 498, "highest_NQR_line_MHz": 107}, "Nb1": {"Vzz_1e21_V_per_m2": 3.32, "asymmetry": 0.07, "isotope": "93Nb", "quadrupole_coupling_size_MHz": 25.7, "highest_NQR_line_MHz": 4.28}, "Nb2": {"Vzz_1e21_V_per_m2": 3.31, "asymmetry": 0.05, "isotope": "93Nb", "quadrupole_coupling_size_MHz": 25.6, "highest_NQR_line_MHz": 4.26}, "Au1": {"Vzz_1e21_V_per_m2": -39.0, "asymmetry": 0.0, "Vzz_axis": "at 38° to its shortest bond (to Ta)", "isotope": "197Au", "quadrupole_coupling_size_MHz": 516, "highest_NQR_line_MHz": 258}, "Au2": {"Vzz_1e21_V_per_m2": -39.2, "asymmetry": 0.0, "Vzz_axis": "at 38° to its shortest bond (to Ta)", "isotope": "197Au", "quadrupole_coupling_size_MHz": 519, "highest_NQR_line_MHz": 259}, "C1": {"Vzz_1e21_V_per_m2": -0.19, "asymmetry": 0.28}, "C2": {"Vzz_1e21_V_per_m2": 0.11, "asymmetry": 0.23}}}, "structure": {"cell": {"a": 9.464, "b": 5.468, "c": 14.173, "beta": 102.87}, "sites": [["Ta", "8f", 0.0556, 0.0839, 0.9145], ["Nb", "8f", 0.1122, 0.4184, 0.0863], ["Nb", "8f", 0.2204, 0.4158, 0.4137], ["Au", "4e", 0, 0.5896, 0.25], ["Au", "8f", 0.1635, 0.0803, 0.2497], ["C", "4c", 0.25, 0.25, 0], ["C", "8f", 0.0822, 0.2467, 0.5]], "relaxed_in": "r²SCAN", "starting_structure": "a calculated one from the Open Quantum Materials Database"}, "ground_state": {"method": "r²SCAN", "program": "dft", "energy_above_hull_meV_per_atom": 17, "magnetic_order": "none"}, "notes_on_the_results": {"notes": ["By Löwdin's projections in the DFT code, Au1's d orbitals hold 9.56 electrons, and dxy + dx²−y² − (dxz + dyz)/2 − dz² is +0.09, with z along the axis of Vzz; Au2's d orbitals hold 9.56 electrons, and dxy + dx²−y² − (dxz + dyz)/2 − dz² is +0.09, with z along the axis of Vzz. These counts move charge from anions to cations, so they compare only between sites with like neighbours, and to about 0.03 electron. A positive imbalance makes Vzz more positive, but uneven p orbitals, which aren't counted, often outweigh it.", "The gradient at Au1 and Au2 is less sure than the known error says. Those of linear gold(I) were 11 to 38% too small, and those of square-planar gold(III) up to 1.9 mm/s off, most of all where the measured one is near zero.", "At Ta, Nb1, Nb2, C1 and C2, a coarser mesh of k-points may change the gradient by up to a quarter, or by 0.04 × 10²¹ V/m² where it is small."]}, "run_times": {"this_property": ["r²SCAN single point with electric field gradients (24 atoms, 576 k-points): 2.7 min on 16 vCPUs (Intel Xeon).", "r²SCAN single point with electric field gradients on a coarser k-mesh as a check (24 atoms, 243 k-points): 85 s on 4 vCPUs (Intel Xeon).", "r²SCAN single point (24 atoms, 243 k-points): 23 s on 16 vCPUs (AMD EPYC).", "Together these used 56 vCPU-minutes."]}}